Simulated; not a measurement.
{"formula": "CaV3Sb4", "space_group": "Fmmm", "property": "surface energy and work function", "of": {"face": "(0 0 1)", "termination": "Ca, with 2 Sb at 0.32 Å beneath it as cut"}, "method": {"name": "r²SCAN on a slab", "program": "dft", "known_error": "In our r²SCAN tests on four faces of Fe and Ni, work functions were 0.25 to 1.0 eV too low, and Fe's mean surface energy matched measurement; other magnets' are untested."}, "notes": ["The slab was started in the crystal's magnetic order, and no other was tried at the face.", "The surface stress is rough: in our test on one face of a metal, it went from 0.8 to 1.9 N/m with the mesh and the thickness.", "The moments are sizes, for each element's outermost atoms, however deep those lie. Each is within a sphere whose radius is about 0.4 of its atom's shortest bond, so a change in that bond at the face changes the value by that alone.", "The cut breaks 14.0 Ca–Sb (3.35 Å) and 7.0 Ca–Ca (3.87 Å) bonds per nm², for the two new faces together.", "The slab is bare and stoichiometric. A learned potential (PET-OMat) chose its cut and starting positions, from which r²SCAN relaxed it. A reconstruction may have been missed, and no other thickness was tried.", "The values leave out spin–orbit coupling.", "The remaining notes are on the crystal's structure and ground state.", "r²SCAN can give a metal moments that are too large, or that the real one lacks, and can choose the wrong order.", "r²SCAN's large moments on V made several metals' volumes over 5% too large in our tests."], "caution": "Some of these results are doubtful; see the notes after them.", "values": {"surface_energy_J_per_m2": 0.33, "work_function_eV": 3.22, "tensile_surface_stress_averaged_over_directions_N_per_m": 0.9, "outer_atoms_move_out_from_slab_middle_A": {"Ca": -0.12}, "moment_within_spheres_of_topmost_atoms_μB": {"V": 1.74}, "their_moment_within_spheres_in_the_crystal_μB": {"V": 1.71}}, "structure": {"cell": {"a": 5.673, "b": 10.084, "c": 24.122}, "sites": [["Ca", "8i", 0, 0, 0.1954], ["V", "8i", 0, 0, 0.4127], ["V", "16j", 0.25, 0.25, 0.0928], ["Sb", "8h", 0, 0.328, 0], ["Sb", "8i", 0, 0, 0.0645], ["Sb", "16m", 0, 0.156, 0.3179]], "relaxed_in": "r²SCAN", "starting_structure": "a calculated one from the Open Quantum Materials Database", "slab": {"atoms": 32, "thickness_A": 12.1, "surface_cell": {"a": 5.67, "b": 10.08, "gamma": 90.0}}}, "ground_state": {"method": "r²SCAN", "program": "dft", "energy_above_hull_meV_per_atom": 56, "magnetic_order": "antiferromagnetic"}, "notes_on_the_results": {"notes": ["The atoms of so soft a crystal can stay where the learned potential left them, with forces under the limit, so the outer atoms' moves are unsure.", "The remaining notes are on the crystal's structure and ground state.", "In its magnetic order, a distortion shifts atoms by up to 0.09 Å, which is averaged out in the structure that is given."]}, "run_times": {"this_property": ["The learned potential PET-OMat, first guess at the structure, which DFT may not use (32 atoms): 9 s on 4 vCPUs (AMD EPYC).", "The learned potential PET-OMat, screening and relaxations of candidate slabs, 3 runs (at most 96 atoms): from 64 s (1 face) to 2.0 min (8 faces) on 16 vCPUs (AMD EPYC), summing to 4.6 min.", "r²SCAN relaxation in a fixed cell (32 atoms, 28 k-points, spin-polarised, cell with vacuum, 4 steps): 60 s on 16 vCPUs (Intel Xeon).", "r²SCAN relaxation in a fixed cell, 4 runs (96 atoms, spin-polarised, cell with vacuum): from 5.8 min (14 k-points, 7 steps) to 10 min (14 k-points, 9 steps) on 32 vCPUs (AMD EPYC), summing to 30 min.", "r²SCAN single point, 6 runs (spin-polarised): from 65 s (32 atoms, 60 k-points, cell with vacuum) to 8.0 min (96 atoms, 30 k-points, cell with vacuum) on 16 vCPUs (AMD EPYC), summing to 28 min.", "r²SCAN single point, 2 runs (96 atoms, 25 k-points, spin-polarised, cell with vacuum): 11 to 13 min each on 32 vCPUs (AMD EPYC).", "Together these used 38 vCPU-hours.", "These runs were for 5 cuts of its faces together."]}}